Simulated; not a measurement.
{"formula": "Sr5AgGa2", "space_group": "I4/mcm", "property": "relaxed structure and formation energy", "method": {"name": "r²SCAN", "program": "dft", "known_error": "On alloys and other crystals with few anions or none in our tests, it missed measured formation enthalpies by 0.05 eV per atom and volumes by 1.5% on average. Its competing phases and elements may have used any of our builds. Put on one zero, their energies agreed within 0.13 meV per atom in nine of ten, but about one magnetic run in fifty ended in another state."}, "notes": ["A learned potential took the relaxation's first steps, and DFT finished it. No distortion of lower symmetry was looked for, except any that an order of spins or orbitals brings, so the crystal may be unstable against one.", "The hull is built from a list of measured and predicted phases of these elements, in the same method. Most of those were relaxed by a learned potential and then loosely by DFT, which in a few left the potential's cell as it was.", "In our tests the cohesive energies of 22 transition metals missed by 0.4 eV per atom on average, and a compound carries its elements' errors in proportion.", "The states at the Fermi level are averaged over about 0.1 eV.", "A label such as Sr1 counts that element's sites, in the structure's order.", "The formation energy is relative to fcc Sr (ferromagnetic in r²SCAN, unlike the real metal; the moments lower that metal by about 8 meV per Sr atom), fcc Ag and α-Ga.", "Our list of phases has no other structure of this formula, so none was compared."], "values": {"formation_energy_eV_per_atom": -0.309, "energy_above_hull_meV_per_atom": 22, "cohesive_energy_eV_per_atom": 2.5, "band_gap_eV": 0.0, "states_at_fermi_level_per_eV_per_atom": 0.67, "unenhanced_sommerfeld_coefficient_mJ_per_K2_per_mol_of_atoms": 1.57, "density_g_per_cm3": 3.98, "volume_Å3_per_atom": 35.72, "magnetic_order": "none", "dimensions_of_bonding": 3, "is_polar": false, "nearest_neighbours_Å": {"Ga–Ga": 2.53, "Sr–Ga": 3.36, "Sr–Ag": 3.55}, "neighbours": {"Sr1": "4 Ga at 3.38 Å, 8 Sr at 3.87 Å and 2 Ag at 4.14 Å", "Sr2": "3 Ga (2 at 3.36 and 1 at 3.49 Å), 2 Ag at 3.55 Å and 8 Sr at 3.87 to 4.34 Å", "Ag": "10 Sr (8 at 3.55 and 2 at 4.14 Å)", "Ga": "1 Ga at 2.53 Å and 8 Sr (4 at 3.36, 2 at 3.38 and 2 at 3.49 Å)"}, "lowest_mixture_of_other_formulas": [{"formula": "Sr8Ga7", "space_group": "P2_13", "share_of_atoms": 0.536, "formation_energy_eV_per_atom": -0.481, "structure_is_from": "the Materials Project"}, {"formula": "Sr5Ag2", "space_group": "C2/c", "share_of_atoms": 0.438, "formation_energy_eV_per_atom": -0.168, "structure_is_from": "Alexandria"}, {"formula": "Sr", "share_of_atoms": 0.027}], "energy_above_that_mixture_meV_per_atom": 22}, "structure": {"cell": {"a": 8.306, "c": 16.568}, "sites": [["Sr", "4c", 0, 0, 0], ["Sr", "16l", 0.1738, 0.6738, 0.1422], ["Ag", "4a", 0, 0, 0.25], ["Ga", "8h", 0.3925, 0.8925, 0]], "relaxed_in": "r²SCAN", "before_relaxation": {"source": "a calculated one from the Alexandria database", "space_group": "I4/mcm", "cell": {"a": 8.344, "c": 16.525}, "sites": [["Sr", "4c", 0, 0, 0], ["Sr", "16l", 0.1726, 0.6726, 0.143], ["Ag", "4a", 0, 0, 0.25], ["Ga", "8h", 0.3901, 0.8901, 0]]}}, "notes_on_the_results": {"notes": ["The relaxed crystal is itself among the listed phases, one from Alexandria.", "No lower state came from starting with parallel or opposed spins. The relaxation ended with a net 0.16 μB in its cell of 16 atoms, which counts as only a trace, so the final run had no spin."]}, "run_times": {"relaxation_and_ground_state": ["The learned potential PET-MAD, first guess at the structure, which DFT may not use (16 atoms): 15 s on 4 vCPUs (AMD EPYC).", "r²SCAN single point, 3 runs (16 atoms): from 18 s (75 k-points, light settings) to 50 s (16 k-points, spin-polarised) on 4 vCPUs (Intel Xeon), summing to 87 s.", "r²SCAN single point, 8 runs (spin-polarised, light settings): from 7 s to 2.0 min (both of those: 16 atoms, 75 k-points) on 16 vCPUs, summing to 5.3 min.", "r²SCAN relaxation, 2 runs (16 atoms): 22 s (147 k-points, 3 steps) and 87 s (75 k-points, spin-polarised, 5 steps) on 16 vCPUs (Intel Xeon).", "r²SCAN single point with band energies (16 atoms, 75 k-points, bands at 61 k-points): 16 s on 16 vCPUs (Intel Xeon).", "Together these used 2.1 vCPU-hours."]}}